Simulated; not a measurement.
{"formula": "ZrTi2Ni2", "space_group": "P4/mbm", "property": "plasma frequency and Fermi velocity", "method": {"name": "r²SCAN", "program": "The DFT code and BoltzTraP2 26.3.1", "known_error": "In our tests on 28 metals, its plasma frequencies missed the measured ones by 13% in the median and were mostly too high, most of all in the magnets Fe and FeSn, at 1.7 and 2.6 times the measured."}, "notes": ["BoltzTraP2 interpolated the bands from 2155 irreducible k-points. The sums over the Fermi surface are at 300 K, without spin–orbit coupling. The plasma frequency is Drude's, unscreened. All electrons are taken to have one mean free path λ, which isn't calculated. Correlations that make electrons heavier are left out."], "values": {"plasma_frequency_eV": 2.72, "rms_fermi_velocity_1e5_m_per_s": 2.15, "resistivity_times_mean_free_path_1e-16_ohm_m2": 16.7, "lowest_plasma_frequency_eV": 2.11, "highest_plasma_frequency_eV": 3.64, "resistivity_times_mean_free_path_along_best_axis_1e-16_ohm_m2": 9.97, "resistivity_times_mean_free_path_along_worst_axis_1e-16_ohm_m2": 25.2}, "structure": {"cell": {"a": 7.139, "c": 3.008}, "sites": [["Zr", "2a", 0, 0, 0], ["Ti", "4h", 0.1617, 0.6617, 0.5], ["Ni", "4g", 0.3744, 0.8744, 0]], "relaxed_in": "r²SCAN", "starting_structure": "a calculated one from the Alexandria database"}, "ground_state": {"method": "r²SCAN", "program": "dft", "energy_above_hull_meV_per_atom": 90, "magnetic_order": "none"}, "notes_on_the_results": {"notes": ["The plasma frequency is 2.11 eV in the ab plane and 3.64 along c, with a root mean square of 2.72. On their own k-mesh, these sums have 0.93 states per eV and atom at the Fermi level.", "The resistivity times λ is 25.2 × 10⁻¹⁶ Ω m² in the ab plane and 9.97 along c, with a harmonic mean of 16.7."]}, "run_times": {"this_property": ["r²SCAN single point with band energies (10 atoms, 288 k-points, bands at 66 k-points): 12 s on 4 vCPUs (AMD EPYC).", "r²SCAN single point with band energies, 10 runs (10 atoms, 288 k-points): from 7 s (bands at 150 k-points) to 42 s (bands at 719 k-points) on 16 vCPUs, summing to 3.0 min.", "BoltzTraP2, band interpolation and Boltzmann transport, 5 runs (10 atoms): from 4 s (10 bands, 66 irreducible k-points) to 35 s (12 bands, 2,155 irreducible k-points) on 4 vCPUs (Intel Xeon), summing to 57 s.", "Together these used 52 vCPU-minutes."]}}